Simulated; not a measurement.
{"material": "rutile TiO₂ with 1 Y for Ti and 1 F for O in 16 formula units, in the lowest arrangement found, stress-free", "wanted": "its energy against competing phases", "series": ["rutile TiO₂ with 1 M for Ti and 1 F for O in 16 formula units, in the lowest arrangement found, stress-free: M changes", "rutile TiO₂ with 1 Y for Ti in 16 formula units, made neutral, in the lowest arrangement found, stress-free: what makes it neutral changes", "rutile TiO₂ with n times 1 Y for Ti and 1 F for O, in the lowest arrangement found, stress-free: the share changes"], "method": "Plane-wave PAW DFT in VASP 6.6.1 (a patched build, r10), at 0 K and without spin, in a neutral periodic cell, Ti₁₅YO₃₁F. It has a cutoff of 600 eV, mostly the GW potentials, a correction for Pulay stress, and 8 k-points, moved a quarter of a step off Γ. The learned potential PET-MAD relaxed all 8 distinct arrangements of the added and missing atoms. It then searched for distortions from 178 shaken starts, and PBEsol relaxed its lowest 6 minima and went on from the lowest. The arrangements had two searches, of which the second and longer favoured symmetric ones, and replaced the first only if PBEsol put it 3 meV per formula unit lower. Each functional relaxed the atoms and the lattice itself, and went on downhill wherever a vibration at Γ was unstable, alone or with a strain, whose stiffness was taken from the learned potential. So only distortions with this cell's period were tried. Each other phase has its own search and relaxations, in a cell and on a k-mesh of its own. The α-PbO₂-type cell had no test of its vibrations in DFT. HSE06's energies are for the r²SCAN+rVV10 structures, as PBEsol's on a fine k-mesh plus the hybrid's change from it on a coarse one.", "definitions": "A formula unit is that of the undoped host, TiO₂, with its share of any added or missing atoms. Energies have no zero-point or thermal part, and no surfaces. A cell's framework is the bonds of the cations on Ti's sites, up to 1.3 times each one's mean length. The cell counts as its phase while it keeps most of the ideal framework's bonds, gains few others, and keeps roughly its shape, so it may be tilted, distorted, or rebuilt around a dopant. Coordinations are Hoppe's effective ones.", "known_errors": ["Against measurements, where the first method is judged by marks that were set beforehand.", "The enthalpy from undoped rutile to anatase, brookite and α-PbO₂-type TiO₂, in r²SCAN+rVV10, PBEsol, the LDA and HSE06: 3 changes are off by 169%, 287%, 240% and 305% of their mean size (mark 50%); the sign is right in 0, 0, 0 and 0 of 3 (mark 100%). That misses.", "Every method here puts undoped anatase, brookite and α-PbO₂-type TiO₂ below rutile, though all three are measured to lie above it.", "In four cases, finer k-meshes moved these energies by up to 1.5 meV per formula unit (6% of that difference), and HSE06's by up to 4 meV (1% of that one).", "A doped cell is one arrangement, and not an average over them. So the arrangement, and the cell's shape, can decide the sign of a change, and of a trend with the share.", "The learned potential slightly favours polar forms. Of the first 135 cells that were searched again from another seed, two ended lower, by 1 and 4 meV per formula unit. "], "the anatase phase's energy over the rutile one's, in meV per formula unit": {"r²SCAN+rVV10": -3.2, "PBEsol": -63.1, "LDA": -32.3, "HSE06": -96.6, "methods_agree_on_the_sign": "yes"}, "the α-PbO₂-type phase's energy over the rutile one's, in meV per formula unit": {"r²SCAN+rVV10": -38.4, "PBEsol": -30.9, "LDA": -39.5, "HSE06": -17.3, "methods_agree_on_the_sign": "yes"}, "changes": {"from": "rutile TiO₂, stress-free", "the anatase phase's energy over the rutile one's, in meV per formula unit": {"r²SCAN+rVV10": 1.1, "PBEsol": -0.3, "LDA": 2.3, "HSE06": -5.3, "methods_agree_on_the_sign": "no"}, "the α-PbO₂-type phase's energy over the rutile one's, in meV per formula unit": {"r²SCAN+rVV10": -11.8, "PBEsol": -8.5, "LDA": -11.0, "HSE06": -11.1, "methods_agree_on_the_sign": "yes"}}, "each_phase_in_r²SCAN+rVV10": {"rutile": {"space_group": "Cm", "a_b_c_A": [4.616, 4.616, 2.988], "volume_per_formula_unit_A3": 31.83, "mean_bond_A_and_coordination": {"Ti": [1.953, 5.8], "Y": [2.176, 5.9]}, "framework's_bonds": {"ideal": 96, "lost": 0, "new": 0}, "largest_shift_from_an_ideal_site_A": 0.34, "HSE06_gap_eV": 3.47}, "anatase": {"space_group": "Pm", "a_b_c_A": [3.779, 3.802, 9.767], "volume_per_formula_unit_A3": 35.08, "mean_bond_A_and_coordination": {"Ti": [1.942, 5.8], "Y": [2.194, 5.8]}, "framework's_bonds": {"ideal": 96, "lost": 1, "new": 0}, "largest_shift_from_an_ideal_site_A": 0.62, "HSE06_gap_eV": 3.71}, "α-PbO₂-type": {"space_group": "P1", "a_b_c_A": [4.585, 5.514, 4.93], "volume_per_formula_unit_A3": 31.16, "mean_bond_A_and_coordination": {"Ti": [1.939, 5.4], "Y": [2.185, 5.9]}, "framework's_bonds": {"ideal": 96, "lost": 0, "new": 0}, "largest_shift_from_an_ideal_site_A": 0.34, "HSE06_gap_eV": 4.33}}, "run_times": ["a search with the learned potential PET-MAD, 3 runs (48 atoms): 186 to 433 s each on 16 vCPUs (AMD EPYC).", "a search with the learned potential PET-MAD, 3 runs (48 atoms): 218 to 516 s each on 32 vCPUs (AMD EPYC).", "PBEsol relaxation in VASP, 16 runs (48 atoms): 113 to 1,220 s each on 32 vCPUs (AMD EPYC, Intel Xeon).", "PBEsol forces on displaced atoms in VASP, 21 runs (48 atoms): 967 to 3,119 s each on 32 vCPUs (AMD EPYC, Intel Xeon).", "r²SCAN+rVV10 relaxation in VASP, 7 runs (48 atoms): 1,293 to 2,310 s each on 32 vCPUs (AMD EPYC, Intel Xeon).", "PBEsol permittivity and Born charges by perturbation theory in VASP, 3 runs (48 atoms): 1,458 to 4,082 s each on 32 vCPUs (AMD EPYC).", "r²SCAN+rVV10 forces on displaced atoms in VASP, 17 runs (48 atoms): 1,205 to 2,339 s each on 32 vCPUs (AMD EPYC, Intel Xeon).", "r²SCAN+rVV10 relaxation under constant forces in VASP, 9 runs (48 atoms): 1,464 to 2,831 s each on 32 vCPUs (AMD EPYC, Intel Xeon).", "r²SCAN+rVV10 levels on a fine mesh in VASP (48 atoms): 1,385 s on 32 vCPUs (AMD EPYC).", "PBEsol relaxation under constant forces in VASP, 5 runs (48 atoms): 643 to 1,353 s each on 32 vCPUs (AMD EPYC, Intel Xeon).", "PBEsol levels on a fine mesh in VASP, 4 runs (48 atoms): 704 to 1,321 s each on 32 vCPUs (AMD EPYC, Intel Xeon).", "LDA relaxation in VASP, 4 runs (48 atoms): 162 to 1,293 s each on 32 vCPUs (AMD EPYC, Intel Xeon).", "LDA forces on displaced atoms in VASP, 8 runs (48 atoms): 254 to 3,328 s each on 32 vCPUs (AMD EPYC, Intel Xeon).", "LDA permittivity and Born charges by perturbation theory in VASP (48 atoms): 2,784 s on 32 vCPUs (AMD EPYC).", "LDA relaxation under constant forces in VASP, 3 runs (48 atoms): 294 to 1,353 s each on 32 vCPUs (AMD EPYC).", "LDA levels on a fine mesh in VASP (48 atoms): 643 s on 32 vCPUs (AMD EPYC).", "HSE06 single point in VASP, 3 runs (48 atoms): 1,271 to 2,464 s each on 32 vCPUs (AMD EPYC, Intel Xeon).", "dielectric-dependent hybrid single point in VASP (48 atoms): 1,931 s on 32 vCPUs (AMD EPYC)."]}